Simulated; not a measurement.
{"formula": "CdZnSn2Sb4", "space_group": "I-4", "property": "Seebeck coefficient against doping and temperature", "of": {"carriers": "holes"}, "method": {"name": "Boltzmann equation at a constant relaxation time, on r²SCAN's bands with spin–orbit coupling and without rVV10", "program": "The DFT code and BoltzTraP2 26.3.1", "known_error": "In our tests on six undoped semimetals at 300 K, it had the wrong sign in four, and missed the measured coefficients by 9 to 177 μV/K. In later tests with the DFT code on ScAs and WSi₂, whose bands overlap by over 1 eV, it had the right signs, and missed their small coefficients by up to 7 μV/K. In our tests on 18 doped crystals with gaps under 1 eV in r²SCAN, it missed 76 measured coefficients by 24 μV/K in the median, and nine in ten by under 100."}, "notes": ["BoltzTraP2 interpolated the bands from 233 k-points that symmetry leaves distinct, and misses further points near the edges by about 1 meV.", "The undoped values hang on the gap, and the coefficient above all on the assumption that electrons and holes have the same relaxation time.", "Each mass is that of one parabolic band with as many holes and the same conductivity or Seebeck coefficient. Those are of the holes alone, and count the undoped crystal's own among them.", "The values without an axis are for grains of all orientations side by side.", "While one sign of carrier conducts, the coefficient depends on how the relaxation time changes with energy, and not on its length. The second set of values has scattering in proportion to the density of states, which in doped crystals missed measurements by more, nearly always falling short, and sometimes had the wrong sign.", "Doping only moves the Fermi level in the static crystal's bands, which is crude at 10²¹ per cm³. Phonon drag and polarons are left out, and whether the crystal can be so doped or so heated isn't calculated."], "caution": "Some of these results are doubtful; see the notes after them.", "values": {"net_doping_per_cm3": [1e+18, 1e+19, 1e+20, 1e+21], "seebeck_coefficient_microvolt_per_K": {"300 K": [3, 175, 68, null], "600 K": [-77, 79, 128, null], "900 K": [-81, -23, 158, null]}, "seebeck_coefficient_with_scattering_by_density_of_states_microvolt_per_K": {"300 K": [-80, -124, 30, null], "600 K": [-35, -71, 14, null], "900 K": [-31, -41, -25, null]}, "seebeck_coefficient_by_axis_microvolt_per_K": {"a": {"300 K": [-2, 174, 69, null], "600 K": [-85, 72, 128, null], "900 K": [-92, -34, 157, null]}, "c": {"300 K": [13, 175, 68, null], "600 K": [-58, 94, 127, null], "900 K": [-58, 1, 161, null]}}, "conductivity_over_relaxation_time_1e18_per_ohm_m_s": {"300 K": [0.32, 0.89, 7.6, null], "600 K": [1.4, 1.4, 7.4, null], "900 K": [3.5, 3.3, 7.4, null]}, "conductivity_over_relaxation_time_by_axis_1e18_per_ohm_m_s": {"a": {"300 K": [0.33, 0.88, 7.5, null], "600 K": [1.4, 1.4, 7.4, null], "900 K": [3.6, 3.4, 7.4, null]}, "c": {"300 K": [0.31, 0.89, 7.6, null], "600 K": [1.3, 1.4, 7.4, null], "900 K": [3.2, 3.1, 7.4, null]}}, "undoped_seebeck_coefficient_microvolt_per_K": {"300 K": -91, "600 K": -94, "900 K": -87}, "undoped_seebeck_coefficient_with_scattering_by_density_of_states_microvolt_per_K": {"300 K": -46, "600 K": -30, "900 K": -30}, "undoped_seebeck_coefficient_by_axis_microvolt_per_K": {"a": {"300 K": -94, "600 K": -102, "900 K": -98}, "c": {"300 K": -83, "600 K": -76, "900 K": -64}}, "undoped_conductivity_over_relaxation_time_1e18_per_ohm_m_s": {"300 K": 0.38, "600 K": 1.4, "900 K": 3.5}, "undoped_conductivity_over_relaxation_time_by_axis_1e18_per_ohm_m_s": {"a": {"300 K": 0.39, "600 K": 1.5, "900 K": 3.6}, "c": {"300 K": 0.36, "600 K": 1.4, "900 K": 3.2}}, "undoped_carriers_of_each_sign_per_cm3": {"300 K": 6.6e+17, "600 K": 5e+18, "900 K": 1.5e+19}, "fermi_level_below_the_valence_band_top_eV": {"300 K": [-0.04, 0.02, 0.16, null], "600 K": [-0.07, -0.02, 0.14, null], "900 K": [-0.07, -0.05, 0.11, null]}, "conductivity_mass_in_electron_masses": {"300 K": [0.32, 0.33, 0.37, null], "600 K": [0.35, 0.36, 0.38, null], "900 K": [0.38, 0.38, 0.4, null]}, "seebeck_mass_in_electron_masses": {"300 K": [0.41, 0.42, 0.51, null], "600 K": [0.47, 0.47, 0.54, null], "900 K": [0.54, 0.54, 0.59, null]}, "highest_power_factor_over_relaxation_time_1e10_W_per_m_K2_s": {"300 K": 4.3, "600 K": 17, "900 K": 36}, "doping_at_that_power_factor_per_cm3": {"300 K": 9e+20, "600 K": 9e+20, "900 K": 1e+21}, "seebeck_coefficient_at_that_power_factor_microvolt_per_K": {"300 K": 29, "600 K": 57, "900 K": 81}, "with_a_coefficient_of_at_least_100_microvolt_per_K": {"highest_power_factor_over_relaxation_time_1e10_W_per_m_K2_s": {"300 K": 3.5, "600 K": 13, "900 K": 32}, "doping_at_that_power_factor_per_cm3": {"300 K": 4e+19, "600 K": 2e+20, "900 K": 5e+20}, "seebeck_coefficient_at_that_power_factor_microvolt_per_K": {"300 K": 102, "600 K": 100, "900 K": 100}}, "gap_of_these_bands_eV": 0.01}, "structure": {"cell": {"a": 6.395, "c": 12.79}, "sites": [["Cd", "2a", 0, 0, 0], ["Zn", "2c", 0, 0.5, 0.25], ["Sn", "2b", 0, 0, 0.5], ["Sn", "2d", 0, 0.5, 0.75], ["Sb", "8g", 0.2356, 0.2612, 0.1295]], "relaxed_in": "r²SCAN+rVV10", "starting_structure": "a calculated one from the Open Quantum Materials Database"}, "ground_state": {"method": "r²SCAN+rVV10", "program": "dft", "energy_above_hull_meV_per_atom": 4, "magnetic_order": "none"}, "notes_on_the_results": {"notes": ["The undoped crystal's own electrons and holes change the coefficient by 10 μV/K or more up to 10¹⁹ per cm³ at 300 K, up to 10¹⁹ at 600 K and up to 10²⁰ at 900 K, and the second set's often at heavier doping and lower temperature too. Those values, of which some even have their sign reversed, hang on the gap, and on giving electrons and holes the same relaxation time. r²SCAN usually makes a gap too narrow.", "The bands have next to no gap or overlap, against a gap of 0.07 eV without spin–orbit coupling. A narrow gap or an overlap can change much with the method, and these results with it.", "Within 0.3 eV of their top, the valence bands have maxima at Γ (one valley) and at Γ (one valley, 0.14 eV lower).", "A null Seebeck coefficient at one doping is where the Fermi level would lie over 0.5 eV beyond the gap, which wasn't calculated.", "The highest power factor is sought among the dopings of 10¹⁷ to 10²¹ per cm³ that give the coefficient the carriers' own sign, and leave the Fermi level within 0.5 eV of the gap. At 300, 600 and 900 K it is still rising at one of those limits. At 300, 600 and 900 K its coefficient is under 100 μV/K in size, so the carriers' own conduction of heat would leave a poor thermoelectric.", "The remaining notes are on the crystal's structure and ground state.", "In r²SCAN+rVV10, a gap as narrow as this crystal's is often half the real one, or less."]}, "run_times": {"this_property": ["r²SCAN single point, 2 runs (8 atoms): 11 s (32 k-points) and 42 s (432 k-points) on 4 vCPUs (AMD EPYC).", "r²SCAN single point with band energies (8 atoms, 200 k-points, bands at 146 k-points): 18 s on 16 vCPUs (AMD EPYC).", "r²SCAN single point with band energies, 2 runs (8 atoms, 200 k-points): 16 s (bands at 4 k-points) and 17 s (bands at 23 k-points) on 4 vCPUs (AMD EPYC).", "r²SCAN+SOC single point with band energies, 4 runs (8 atoms, 200 k-points): from 30 s (bands at 20 k-points) to 75 s (bands at 97 k-points) on 16 vCPUs (AMD EPYC), summing to 3.5 min.", "BoltzTraP2, band interpolation and Boltzmann transport (8 atoms, 14 bands, 233 irreducible k-points): 7 s on 4 vCPUs (AMD EPYC).", "BoltzTraP2, band interpolation and search for valleys (8 atoms, 14 bands, 233 irreducible k-points): 5 s on 4 vCPUs (AMD EPYC).", "Together these used 67 vCPU-minutes."]}}